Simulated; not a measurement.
{"formula": "Cr3Mn", "space_group": "Immm", "property": "optical response and colour of a metal", "method": {"name": "r²SCAN", "program": "dft", "known_error": "In our tests on 21 metals, its reflectance near 633 nm missed the measured one by 4 percentage points in the median, but by 19 to 28 in copper, TiN and AuAl₂, and in an earlier test by 38 in VN."}, "notes": ["The spectrum is that of independent particles, without local fields or spin–orbit coupling. The free electrons' damping isn't calculated, but taken as 0.1 eV. The transitions between bands are smeared by 0.1 eV, and their lifetimes, which would smooth peaks and dips, are left out.", "A reflectance is a flat surface's at normal incidence, and the colour is that of its mirror reflection in daylight. They and ε are means over polarisations. The film is free-standing and has that mean ε, and the sunlight is AM1.5G. The sphere is far smaller than the wavelength, and a value for a range is a mean over photon energy. The dip is the lowest clear local minimum from 390 to 750 nm, and its place is only rough.", "These are the figures of the magnetic order that is given, and can change much with that order. The plasma energy and colour can be far off if the moments are false.", "The lowest plasmon is taken as the first energy at which ε₁ rises through zero with an ε₂ under 2, or under 5 if that zero is sharp. The strongest peak of energy loss can lie far higher. Over 8 eV ε₁ often grazes zero, so the plasmon can be many eV wide, and another zero could have counted. Its energy hasn't been tested against measurement.", "The remaining notes are on the crystal's structure and ground state.", "r²SCAN puts the magnetic metals Cr, Fe and Co too low in energy beside many of their compounds, so one that has been made can seem unstable, most of all where that element is among its competing phases.", "r²SCAN can give a metal moments that are too large, or that the real one lacks, and can choose the wrong order.", "r²SCAN's large moments on Cr made several metals' volumes over 5% too large in our tests."], "caution": "The crystal's structure or ground state is in some doubt; see the notes after the results.", "structure": {"cell": {"a": 2.982, "b": 4.275, "c": 8.549}, "sites": [["Cr", "2a", 0, 0, 0], ["Cr", "4j", 0.5, 0, 0.2493], ["Mn", "2c", 0.5, 0.5, 0]], "relaxed_in": "r²SCAN", "starting_structure": "a calculated one from the Alexandria database"}, "values": {"unscreened_plasma_energy_of_free_electrons_eV": 3.27, "least_unscreened_plasma_energy_over_polarisations_eV": 2.61, "polarisation_of_plasmon_and_onset": "along b", "lowest_plasmon_eV": 15.46, "interband_onset_eV": null, "reflectance_percent": {"450 nm": 46, "550 nm": 40, "633 nm": 42, "650 nm": 43}, "permittivity_at_633_nm": {"ε1": 7.1, "ε2": 14}, "dip_in_reflectance": {"wavelength_nm": 550, "reflectance_percent": 40}, "interband_ε2": {"0.5 eV": 46, "0.75 eV": 31, "1 eV": 22, "1.25 eV": 16, "1.5 eV": 19, "2 eV": 14, "3 eV": 18, "5 eV": 11}, "colour_CIELAB": {"L*": 70, "a*": 3, "b*": -6, "C*": 7}, "sunlight_absorbed_by_an_opaque_piece_percent": 51, "daylight_through_a_10_nm_film_percent": 32, "width_of_hyperbolic_range_eV": 0.0, "absorption_of_a_small_sphere_in_water_um2_per_um3": {"400 to 700 nm": 9.4, "700 to 1350 nm": 6.5}, "mean_interband_ε2_from_800_to_2500_nm": 26}, "ground_state": {"method": "r²SCAN", "program": "dft", "energy_above_hull_meV_per_atom": 41, "magnetic_order": "antiferromagnetic"}, "notes_on_the_results": {"notes": ["The free electrons' plasma energy is 3.27 eV (2.6 along a, 3.6 along b and 3.5 along c). The plasmon is given for light polarised along b, where the crystal conducts best. That polarisation's ε₁ first rises through zero at 1.23 eV, but with an ε₂ of 16 that is too damped to count as a plasmon. The lowest zero that is sharp, or has little loss, is the plasmon at 15.46 eV.", "Up to 8 eV, the mean ε₂ of the transitions between bands has a local peak of 24 at 3.6 eV. For light polarised along b, the ε₂ of the transitions between bands is already over 1 at 0.3 eV, the lowest energy that is looked at, so no onset is given. A clear window, in which it stays under 1 just above the plasmon, is looked for only where the plasmon lies under 5 eV.", "At 633 nm, depending on the polarisation, it reflects 47% along a, 40% along b and 40% along c, a contrast of 7 points.", "Between 0.5 and 5 eV, a small sphere of it in water absorbs with its most prominent peak at 2.08 eV, where its cross-section for each volume is 9.7 μm² per μm³ and ε is 7.3 + 11i for the polarisation that absorbs most. By 5 eV that cross-section has risen further, to 40. The sphere's plasmon needs ε₁ near −3.5 and a small ε₂.", "From 0.45 eV to 1.26 eV, ε₁ is negative for one polarisation and positive for another, and that is the widest of several such stretches. But to count as hyperbolic it has to be larger in size than ε₂ in both, and no such range is 0.05 eV wide. Within that stretch it comes nearest at 0.61 eV, where ε is 17 + 29i along a, −31 + 54i along b and −22 + 61i along c.", "The remaining notes are on the crystal's structure and ground state.", "Another structure of this formula, one built by analogy in space group Fm-3m, lies 9 meV per atom below the crystal."]}, "run_times": {"this_property": ["r²SCAN single point with independent-particle optics (8 atoms, 768 k-points, 384-point k-mesh for the optics, 133 bands, k·p interpolation between the k-points, spin-polarised): 70 s on 16 vCPUs (Intel Xeon)."]}}